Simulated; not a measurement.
{"material": "amorphous SiO₂/largely crystalline HfO₂ with an oxide layer of 75% W and 25% Ce", "family": "dipole layers between amorphous silica and largely crystalline hafnia", "design": {"dopant": "W", "codopant": "Ce", "share": 25}, "added_cations_1e14_per_cm2": {"Ce": 1.81, "W": 5.44}, "method": "Learned potentials made this structure. NEP89 quenched the two films, and PET-MAD relaxed them, and then, with every mass set to 25 u, melted the middle of the stack at 5000 K, held it at 3200 K for 4.5 ps, cooled it to 1400 K in 9 ps and then to 100 K, and relaxed it. r²SCAN at 500 eV (PAW, Γ point, dipole correction) then relaxed it for up to 12 steps, towards 0.12 eV/Å. Atoms tagged 0 stayed where the potentials put them, and those tagged 2 moved as one body. The undoped stacks' and crystalline oxides' values were calculated beforehand in the DFT code, with the same PAW files. A threshold shift is the vacuum step of a blank, which is the same stack with a layer of HfO₂, less this stack's.", "check_against_measurements": "This method missed its check: for six elements, differences between mean shifts were 0.32 V off, where 0.25 was allowed and predicting no change gives 0.44. That supports a large change's direction, and not its size. The other quantities are unchecked. No measured shift was compared for Ce. No measured shift was compared for W.", "limits": "There is no silicon channel, gate metal or fixed charge, and the layer was put at the interface by hand. The potentials have no explicit long-range electrostatics. PET-MAD's energies favour large dipoles more than r²SCAN's do, so it probably exaggerates differences between layers. The slab's free faces can set its gap. The melt's height is fixed by an assumed volume for each oxide, which the added thickness mostly repeats.", "note": "This is one small glass. Its step scatters from glass to glass by 0.6 to 1.2 V, depending on the layer, so only the mean of many is a prediction. A state's shares are as the DFT code divides it among the atoms, and another division would give other shares.", "zero_of_the_shifts": "The blank only adds HfO₂ to HfO₂, which should shift nothing, yet its vacuum step lies 0.26 ± 0.05 V from that of the stack with no layer, for an unknown cause. So the zero of these shifts is unsure by about that much, and those from the blank were mostly more negative than the measured ones.", "threshold_shift_of_all_cells_V": {"mean": -0.38, "standard_error": 0.066, "cells": 123, "mean_from_the_stack_with_no_layer": -0.108}, "r2SCAN": {"vacuum_step_hafnia_less_silica_eV": -0.946, "slab_gap_eV": 0.757, "highest_filled_state_shares": {"Si": 0.0, "O": 0.94, "Hf": 0.06, "W": 0.01, "Ce": 0.0}, "lowest_empty_state_shares": {"Si": 0.0, "O": 0.03, "Hf": 0.0, "W": 0.0, "Ce": 0.96}, "threshold_shift_V": -0.302, "largest_force_left_eV_per_angstrom": 0.097, "dopants": {"Ce": {"effective_coordination_number": 4.77, "oxygen_bond_angstrom": 2.189, "share_of_its_oxygens_on_Si": 0.64, "share_of_its_oxygens_on_Hf": 0.09}, "W": {"effective_coordination_number": 4.41, "oxygen_bond_angstrom": 1.827, "share_of_its_oxygens_on_Si": 0.04, "share_of_its_oxygens_on_Hf": 0.65}}, "Si_O_Si_bridges": 46, "oxygens_on_one_Si": 5, "O_O_bonds": 0}, "structure_from_the_learned_potentials": {"cell_angstrom": [10.5, 10.5, 31.0], "elements": "Si O O O O O O Si O Si O O Si O Si Si O O O O O O O Si O Si Si Si O Si O O Si O Si O O O Si Si O O O O O O Si Si O O O O O O Si Si O O O O O Si Si O O O O Si O Si O Si Hf O O Hf O O Hf Hf Hf O O Hf O O Hf O O O O O O Hf Hf O O Hf O O O O O O O O Hf O O Hf O O Hf Hf O O Hf O O O O O O Hf O Hf O O O Hf O O O Hf Hf Hf Hf O O O O O Hf Hf O W O O W O Ce W O W O O O O O O Ce O O O O O O W W O O O O O", "tags": "111010101010111010011001010101100011111010010110000111001101001101000001211112221112221121212212111211121112221221221211222121111212212121212222111111111111111111111111111111", "positions_angstrom": [[8.441, 3.549, 11.821], [4.617, 2.36, 12.06], [2.064, 2.578, 16.506], [4.388, 4.452, 6.36], [2.766, 8.024, 11.959], [7.135, 4.186, 6.293], [3.449, 0.149, 12.268], [8.097, 5.47, 6.669], [9.846, 2.648, 11.792], [2.338, 1.19, 6.104], [6.273, 1.562, 10.089], [5.652, 2.505, 7.738], [5.152, 8.323, 9.754], [7.581, 6.5, 10.278], [10.205, 5.58, 12.261], [0.326, 8.301, 8.73], [7.896, 8.522, 11.907], [5.387, 7.601, 8.338], [7.51, 8.94, 7.271], [4.066, 0.89, 15.454], [4.916, 7.083, 10.792], [2.685, 3.723, 8.072], [7.8, 0.941, 7.862], [0.863, 3.315, 11.128], [9.202, 10.196, 5.716], [6.084, 1.795, 11.694], [0.176, 9.542, 6.047], [4.126, 7.142, 12.208], [9.549, 5.746, 5.968], [3.22, 1.596, 11.577], [9.848, 7.056, 11.823], [5.148, 8.707, 6.076], [6.307, 1.23, 8.509], [0.181, 9.492, 7.661], [2.458, 8.959, 10.662], [7.244, 2.64, 12.431], [9.465, 8.317, 9.644], [2.284, 4.093, 11.616], [7.388, 5.143, 9.395], [5.132, 10.328, 6.332], [8.833, 4.812, 12.775], [1.743, 5.409, 6.132], [5.978, 4.854, 8.574], [1.058, 4.894, 19.446], [0.517, 6.892, 7.939], [3.294, 1.77, 9.947], [2.399, 4.838, 13.054], [0.481, 6.482, 6.365], [0.49, 7.967, 5.58], [2.345, 2.781, 5.647], [3.814, 0.568, 5.787], [6.431, 9.293, 10.039], [1.666, 8.095, 9.573], [0.061, 4.763, 10.908], [2.765, 4.144, 6.502], [6.256, 7.944, 7.007], [7.807, 3.937, 10.38], [1.327, 10.102, 10.869], [8.501, 5.274, 8.244], [3.862, 9.29, 9.915], [6.557, 0.323, 5.669], [7.849, 10.387, 6.6], [7.284, 9.872, 11.286], [9.072, 4.2, 18.094], [1.267, 0.123, 5.475], [0.912, 2.67, 9.638], [5.297, 0.058, 7.958], [2.272, 2.344, 8.818], [1.971, 1.234, 7.688], [5.749, 4.013, 7.184], [7.004, 6.656, 6.389], [8.674, 7.556, 10.847], [9.942, 2.232, 25.09], [1.826, 0.507, 21.865], [6.705, 3.996, 21.718], [3.097, 7.603, 20.21], [7.15, 0.546, 21.866], [3.544, 3.981, 25.516], [2.101, 7.48, 23.995], [4.692, 5.729, 25.083], [2.781, 3.93, 19.945], [3.57, 6.001, 15.872], [3.374, 0.861, 18.101], [9.94, 5.732, 25.098], [5.942, 5.73, 23.498], [5.984, 0.479, 25.464], [3.114, 0.638, 20.148], [4.596, 0.465, 21.625], [8.792, 7.483, 25.525], [0.919, 5.109, 16.776], [8.795, 0.488, 25.524], [1.643, 1.935, 12.012], [8.793, 3.98, 25.52], [4.69, 9.227, 25.088], [0.58, 9.322, 21.46], [0.691, 9.225, 23.513], [6.793, 5.713, 19.745], [8.339, 4.052, 20.184], [4.642, 7.611, 21.667], [0.735, 3.983, 25.463], [7.337, 9.476, 20.04], [9.279, 5.811, 20.046], [1.867, 7.743, 21.74], [3.219, 9.228, 23.701], [7.16, 7.459, 21.669], [2.054, 7.44, 18.402], [0.209, 8.933, 18.279], [8.471, 2.233, 23.701], [0.735, 0.482, 25.463], [7.357, 7.482, 23.991], [1.599, 9.649, 19.731], [3.543, 7.48, 25.515], [9.942, 9.231, 25.1], [5.701, 5.896, 21.385], [8.47, 9.234, 23.714], [3.216, 5.73, 23.699], [8.091, 7.372, 19.701], [0.698, 2.231, 23.507], [10.23, 9.27, 13.595], [7.199, 7.923, 17.874], [0.69, 5.735, 23.511], [3.222, 2.229, 23.706], [5.984, 3.987, 25.463], [5.808, 2.111, 21.435], [3.544, 0.478, 25.519], [5.75, 9.294, 21.367], [6.543, 9.475, 15.268], [4.228, 9.252, 19.864], [3.885, 5.654, 20.375], [7.358, 0.483, 23.997], [1.714, 9.744, 17.05], [8.469, 5.733, 23.71], [5.983, 7.476, 25.459], [0.431, 2.416, 21.427], [7.355, 3.983, 23.991], [2.749, 7.655, 16.495], [4.69, 2.23, 25.095], [9.865, 8.399, 20.189], [5.944, 2.236, 23.513], [4.257, 2.557, 20.28], [0.734, 7.482, 25.473], [5.944, 9.226, 23.506], [2.106, 3.98, 23.99], [2.107, 0.479, 23.992], [3.286, 4.259, 17.993], [10.396, 5.39, 18.168], [6.272, 0.235, 12.284], [2.699, 8.951, 14.837], [3.276, 4.203, 16.168], [0.959, 5.603, 13.269], [10.39, 0.38, 12.092], [2.623, 0.897, 16.468], [9.484, 3.745, 21.733], [8.417, 0.661, 20.112], [0.872, 7.587, 15.729], [8.55, 0.324, 11.005], [5.097, 7.909, 13.243], [1.956, 3.763, 21.84], [4.48, 8.638, 16.936], [9.744, 7.149, 17.946], [4.55, 9.773, 13.934], [1.243, 0.584, 15.007], [9.797, 9.537, 16.388], [7.088, 2.026, 19.846], [4.808, 3.537, 15.913], [2.584, 3.934, 14.365], [9.46, 2.238, 19.829], [6.218, 9.174, 16.993], [0.58, 9.322, 15.164], [3.706, 5.764, 12.882], [9.694, 0.433, 21.467], [6.319, 0.184, 17.792], [1.708, 2.14, 19.812], [9.315, 10.428, 18.735]]}, "structure_after_r2SCAN": {"cell_angstrom": [10.5, 10.5, 31.0], "elements": "Si O O O O O O Si O Si O O Si O Si Si O O O O O O O Si O Si Si Si O Si O O Si O Si O O O Si Si O O O O O O Si Si O O O O O O Si Si O O O O O Si Si O O O O Si O Si O Si Hf O O Hf O O Hf Hf Hf O O Hf O O Hf O O O O O O Hf Hf O O Hf O O O O O O O O Hf O O Hf O O Hf Hf O O Hf O O O O O O Hf O Hf O O O Hf O O O Hf Hf Hf Hf O O O O O Hf Hf O W O O W O Ce W O W O O O O O O Ce O O O O O O W W O O O O O", "tags": "111010101010111010011001010101100011111010010110000111001101001101000001211112221112221121212212111211121112221221221211222121111212212121212222111111111111111111111111111111", "positions_angstrom": [[8.461, 3.588, 11.836], [4.635, 2.375, 12.06], [2.184, 2.871, 16.723], [4.388, 4.452, 6.36], [2.7, 8.089, 11.962], [7.135, 4.186, 6.293], [3.478, 0.162, 12.289], [8.097, 5.47, 6.669], [9.87, 2.686, 11.815], [2.338, 1.19, 6.104], [6.287, 1.577, 10.087], [5.652, 2.505, 7.738], [5.139, 8.327, 9.756], [7.582, 6.524, 10.278], [10.232, 5.632, 12.319], [0.326, 8.301, 8.73], [7.906, 8.553, 11.911], [5.387, 7.601, 8.338], [7.51, 8.94, 7.271], [4.185, 1.091, 15.743], [4.904, 7.153, 10.865], [2.685, 3.723, 8.072], [7.8, 0.941, 7.862], [0.925, 3.359, 11.213], [9.202, 10.196, 5.716], [6.103, 1.82, 11.687], [0.176, 9.542, 6.047], [4.094, 7.293, 12.276], [9.549, 5.746, 5.968], [3.247, 1.587, 11.573], [9.849, 7.094, 11.844], [5.148, 8.707, 6.076], [6.307, 1.23, 8.509], [0.181, 9.492, 7.661], [2.454, 8.988, 10.64], [7.262, 2.668, 12.432], [9.467, 8.332, 9.647], [2.294, 4.108, 11.864], [7.389, 5.16, 9.396], [5.132, 10.328, 6.332], [8.855, 4.842, 12.791], [1.743, 5.409, 6.132], [5.978, 4.854, 8.574], [1.08, 5.344, 19.77], [0.517, 6.892, 7.939], [3.314, 1.779, 9.943], [2.41, 4.97, 13.24], [0.481, 6.482, 6.365], [0.49, 7.967, 5.58], [2.345, 2.781, 5.647], [3.814, 0.568, 5.787], [6.41, 9.308, 10.046], [1.652, 8.095, 9.584], [0.146, 4.815, 10.98], [2.765, 4.144, 6.502], [6.256, 7.944, 7.007], [7.838, 3.969, 10.39], [1.357, 10.173, 10.79], [8.501, 5.274, 8.244], [3.848, 9.301, 9.879], [6.557, 0.323, 5.669], [7.849, 10.387, 6.6], [7.262, 9.881, 11.286], [9.107, 4.681, 18.415], [1.267, 0.123, 5.475], [0.963, 2.737, 9.697], [5.297, 0.058, 7.958], [2.272, 2.344, 8.818], [1.971, 1.234, 7.688], [5.749, 4.013, 7.184], [7.004, 6.656, 6.389], [8.68, 7.573, 10.855], [9.927, 2.688, 25.415], [1.818, 0.945, 22.181], [6.715, 4.437, 22.032], [3.101, 8.015, 20.54], [7.155, 1.006, 22.188], [3.53, 4.437, 25.841], [2.087, 7.936, 24.32], [4.678, 6.185, 25.407], [2.795, 4.354, 20.242], [3.592, 6.33, 16.15], [3.389, 1.173, 18.403], [9.926, 6.188, 25.423], [5.927, 6.186, 23.822], [5.969, 0.935, 25.789], [3.111, 1.073, 20.472], [4.594, 0.914, 21.952], [8.778, 7.939, 25.85], [0.943, 5.49, 17.07], [8.781, 0.944, 25.849], [1.669, 1.925, 12.009], [8.779, 4.436, 25.845], [4.676, 9.683, 25.413], [0.581, 9.77, 21.778], [0.677, 9.681, 23.838], [6.797, 6.177, 20.074], [8.365, 4.542, 20.49], [4.638, 8.037, 21.995], [0.72, 4.439, 25.788], [7.297, 9.93, 20.344], [9.298, 6.297, 20.356], [1.861, 8.197, 22.052], [3.205, 9.684, 24.026], [7.152, 7.915, 22.001], [2.095, 7.788, 18.732], [0.185, 9.421, 18.594], [8.457, 2.689, 24.026], [0.721, 0.938, 25.788], [7.343, 7.938, 24.316], [1.573, 10.094, 20.026], [3.529, 7.936, 25.84], [9.928, 9.687, 25.425], [5.702, 6.333, 21.714], [8.456, 9.69, 24.038], [3.201, 6.186, 24.024], [8.079, 7.833, 20.051], [0.684, 2.687, 23.832], [10.367, 9.622, 13.77], [7.281, 8.316, 18.172], [0.675, 6.191, 23.836], [3.208, 2.685, 24.031], [5.97, 4.443, 25.788], [5.811, 2.556, 21.75], [3.53, 0.934, 25.844], [5.727, 9.737, 21.696], [6.459, 9.611, 15.472], [4.203, 9.682, 20.222], [3.904, 6.064, 20.692], [7.344, 0.939, 24.321], [1.767, 10.021, 17.304], [8.455, 6.189, 24.035], [5.969, 7.932, 25.784], [0.43, 2.873, 21.747], [7.34, 4.439, 24.316], [2.764, 7.97, 16.829], [4.676, 2.686, 25.42], [9.84, 8.878, 20.5], [5.93, 2.692, 23.837], [4.254, 2.975, 20.588], [0.72, 7.938, 25.798], [5.93, 9.682, 23.831], [2.092, 4.436, 24.315], [2.093, 0.935, 24.317], [3.293, 4.584, 18.264], [10.456, 5.848, 18.464], [6.3, 0.273, 12.296], [2.818, 9.245, 15.099], [3.347, 4.523, 16.44], [0.938, 5.693, 13.378], [10.382, 0.416, 11.993], [2.726, 1.186, 16.734], [9.496, 4.223, 22.035], [8.407, 1.106, 20.414], [0.938, 7.922, 15.904], [8.532, 0.332, 10.969], [5.025, 8.157, 13.268], [1.963, 4.2, 22.149], [4.51, 8.879, 17.387], [9.852, 7.615, 18.228], [4.581, 9.999, 14.101], [1.371, 0.882, 15.292], [9.851, 9.919, 16.592], [7.048, 2.405, 20.127], [4.897, 3.892, 16.216], [2.659, 4.217, 14.63], [9.43, 2.688, 20.146], [6.224, 9.464, 17.248], [0.645, 9.653, 15.402], [3.688, 5.924, 12.98], [9.684, 0.874, 21.768], [6.349, 0.523, 17.928], [1.702, 2.576, 20.123], [9.28, 10.896, 18.992]]}, "run_times": ["melt and quench of 2 cells with the learned potential PET-MAD, 64 runs (174 atoms): 2,205 to 5,605 s each on 4 vCPUs (AMD EPYC, Intel Xeon).", "r²SCAN relaxation, 128 runs (174 atoms): 479 to 16,549 s each on 16 vCPUs (AMD EPYC, Intel Xeon).", "HSE06 single point, 4 runs (174 atoms): 662 to 1,140 s each on 16 vCPUs (AMD EPYC, Intel Xeon)."]}